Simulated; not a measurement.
{"formula": "Ag3CuF7", "space_group": "Cc", "property": "Bader charges", "method": {"name": "r²SCAN+U (U = 3 eV on Cu), with Bader's analysis of the density", "program": "our DFT code", "known_error": "In our tests on over 100 crystals, our DFT code's and VASP's mean charges of an element differed by 0.01 e in the median, and by about 0.3 e at most, in perchlorates, where our DFT code's match a calculation with all the electrons."}, "notes": ["Sites are numbered by element in the order of the structure's list, and are given only where an element's atoms differ by 0.05 e or more.", "A Bader charge is not an oxidation state: in a salt it's usually smaller, and in an alloy it also counts how the atoms share the space.", "Our own script averages the atoms' charges, and gives any maximum of the density on a bond between two like atoms of a non-metal or metalloid to those atoms.", "The remaining notes are on the crystal's structure and ground state.", "r²SCAN+U can choose the wrong magnetic order, or give one to a crystal that really has none.", "Where Cu is beyond divalent, the gap and the moments can be false: r²SCAN with a U gave both to LaCuO₃, whose films are paramagnetic metals (Wang et al., arXiv:2504.07369, 2025).", "With a U, an order of the d orbitals can distort a crystal far more than it really does."], "caution": "The crystal's structure or ground state is in some doubt; see the notes after the results.", "structure": {"cell": {"a": 8.166, "b": 7.244, "c": 10.233, "beta": 94.21}, "sites": [["Ag", "4a", 0, 0.032, 0], ["Ag", "4a", 0.0033, 0.4312, 0.4974], ["Ag", "4a", 0.2466, 0.2649, 0.2567], ["Cu", "4a", 0.2462, 0.2329, 0.7464], ["F", "4a", 0.0259, 0.3088, 0.0824], ["F", "4a", 0.0302, 0.2068, 0.357], ["F", "4a", 0.2251, 0.4632, 0.8379], ["F", "4a", 0.2451, 0.3731, 0.589], ["F", "4a", 0.2525, 0.094, 0.9047], ["F", "4a", 0.2631, 0.0023, 0.1634], ["F", "4a", 0.4727, 0.3144, 0.1823]], "relaxed_in": "r²SCAN+U (U = 3 eV on Cu)", "starting_structure": "a calculated one from the Alexandria database"}, "values": {"mean_charges_e": {"Ag": 1.12, "Cu": 1.43, "F": -0.68}, "charges_of_unlike_sites_e": {"Ag1": 0.97, "Ag2": 1.17, "Ag3": 1.21}, "mean_basin_volumes_Å3": {"Ag": 17.0, "Cu": 9.6, "F": 12.9}}, "ground_state": {"method": "r²SCAN+U", "program": "our DFT code", "energy_above_hull_meV_per_atom": 45, "magnetic_order": "ferrimagnetic"}, "notes_on_the_results": {"notes": ["The remaining notes are on the crystal's structure and ground state.", "The crystal's relaxation began in space group Cm with 11 atoms in the primitive cell, and didn't keep that symmetry.", "Against the structure on which the magnetic orders were first compared, the lowest one's relaxation shifts atoms by up to 0.61 Å.", "The crystal has moments on Ag, which has no U, and in our tests on such compounds so narrow a gap in r²SCAN+U was typically a seventh of HSE06's."]}, "run_times": {"this_property": ["Our DFT code, r²SCAN+U single point with Bader charges (44 atoms, 150 k-points, spin-polarised): 7.1 min on 32 vCPUs (AMD EPYC)."]}}